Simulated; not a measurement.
{"formula": "Rb3Ag2FeF9", "space_group": "P-3m1", "property": "Bader charges", "method": {"name": "r²SCAN+U (U = 2.5 eV on Fe), with Bader's analysis of the density", "program": "our DFT code", "known_error": "In our tests on over 100 crystals, our DFT code's and VASP's mean charges of an element differed by 0.01 e in the median, and by about 0.3 e at most, in perchlorates, where our DFT code's match a calculation with all the electrons."}, "notes": ["A Bader charge is not an oxidation state: in a salt it's usually smaller, and in an alloy it also counts how the atoms share the space.", "Our own script averages the atoms' charges, and gives any maximum of the density on a bond between two like atoms of a non-metal or metalloid to those atoms.", "Electrons between the atoms, as in an electride, count as an atom's unless the density has a maximum there.", "The remaining notes are on the crystal's structure and ground state.", "r²SCAN+U can choose the wrong magnetic order, or give one to a crystal that really has none."], "caution": "The crystal's structure or ground state is in some doubt; see the notes after the results.", "values": {"mean_charges_e": {"Rb": 0.91, "Ag": 1.02, "Fe": 2.11, "F": -0.77}, "mean_basin_volumes_Å3": {"Rb": 24.7, "Ag": 16.1, "Fe": 7.2, "F": 14.6}}, "structure": {"cell": {"a": 6.119, "c": 7.535}, "sites": [["Rb", "1a", 0, 0, 0], ["Rb", "2d", "1/3", "2/3", 0.3129], ["Ag", "2d", "1/3", "2/3", 0.8218], ["Fe", "1b", 0, 0, 0.5], ["F", "3e", 0.5, 0, 0], ["F", "6i", 0.1501, 0.8499, 0.6475]], "relaxed_in": "r²SCAN+U (U = 2.5 eV on Fe)", "starting_structure": "a calculated one from the Alexandria database"}, "ground_state": {"method": "r²SCAN+U", "program": "our DFT code", "energy_above_hull_meV_per_atom": 10, "magnetic_order": "ferrimagnetic"}, "notes_on_the_results": {"notes": ["The remaining notes are on the crystal's structure and ground state.", "The Fe ions lie on a symmetry axis and, by a rough count from the net moment, may have their d level partly filled. Uniform strains that split it led to no clearly lower state, but no run started from a Jahn–Teller distortion that alternates from ion to ion. So r²SCAN+U could have missed a gap that needs such a distortion, or an order of the orbitals or charges.", "The ground state's Fermi level lies about 0.3 eV below a gap of about 1.4 eV, with 1 hole between them for every 15 atoms.", "The crystal comes out as a metal with its U, which suits insulators: a U favours moments, and an order of charges or orbitals that would open a gap can be missed."]}, "run_times": {"this_property": ["Our DFT code, r²SCAN+U single point with Bader charges (15 atoms, 448 k-points, spin-polarised): 59 s on 16 vCPUs (Intel Xeon)."]}}